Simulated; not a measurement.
{"formula": "Hg3SnH4", "space_group": "P-1", "property": "band gap", "method": {"name": "HSE06, without phonons or spin–orbit coupling, but for the values that name the coupling", "program": "dft", "known_error": "In our tests HSE06 closed several narrow gaps, of up to 0.3 eV, and an optical one of 0.75 eV. A zero can also be false where the real crystal has a lower symmetry."}, "structure": {"cell": {"a": 3.124, "b": 5.672, "c": 8.876, "alpha": 100.9, "beta": 96.14, "gamma": 89.91}, "sites": [["Hg", "1a", 0, 0, 0], ["Hg", "2i", 0.4408, 0.499, 0.6629], ["Sn", "1e", 0.5, 0.5, 0], ["H", "2i", 0.1176, 0.954, 0.329], ["H", "2i", 0.1593, 0.0609, 0.393]], "relaxed_in": "r²SCAN", "starting_structure": "a calculated one from the Alexandria database"}, "values": {"band_gap_eV": 0.0, "band_gap_with_spin_orbit_eV": 0.0}, "ground_state": {"method": "r²SCAN", "program": "dft", "energy_above_hull_meV_per_atom": 102, "band_gap_eV": 0.0, "band_gap_with_spin_orbit_eV": 0.0, "magnetic_order": "none"}, "notes_on_the_results": {"notes": ["When HSE06 is made self-consistent with spin–orbit coupling, there is still no gap."]}, "run_times": {"this_property": ["HSE06 single point with band energies (8 atoms, 135 k-points, bands at 11 k-points): 30 s on 16 vCPUs (Intel Xeon).", "r²SCAN+SOC single point with band energies (8 atoms, 192 k-points, with a search for the band edges over many further k-points): 11 s on 16 vCPUs (Intel Xeon).", "HSE06+SOC single point with band energies (8 atoms, 135 k-points, bands at 2 k-points): 3.8 min on 16 vCPUs (Intel Xeon).", "Together these used 72 vCPU-minutes."]}}